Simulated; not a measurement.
{"formula": "Cs2Zn2Si8O19", "space_group": "C2", "property": "band gap", "method": {"name": "HSE06, without phonons or spin–orbit coupling, but for the values that name the coupling", "program": "dft"}, "notes": ["HSE06's band edges were sought on its k-mesh, at points where the ground state's bands lie at or near their edges, and where its own levels pointed to a narrower gap. So a place that symmetry doesn't fix is usually taken from those bands, and is only rough.", "Coordinates of k are in the reciprocal axes of the conventional cell."], "values": {"band_gap_eV": 6.27, "gap_type": "indirect", "valence_top_at": "near k = (1, 0.38, −0.5)", "conduction_bottom_at": "Γ", "least_direct_gap_eV": 6.45, "least_direct_gap_at": "Γ", "band_gap_with_spin_orbit_eV": 6.27}, "structure": {"cell": {"a": 13.953, "b": 5.199, "c": 12.591, "beta": 107.25}, "sites": [["Cs", "4c", 0.1345, 0, 0.1523], ["Zn", "4c", 0.2015, 0.0065, 0.9093], ["Si", "4c", 0.0036, 0.663, 0.3324], ["Si", "4c", 0.0742, 0.5078, 0.9225], ["Si", "4c", 0.1298, 0.169, 0.4306], ["Si", "4c", 0.1949, 0.9044, 0.6521], ["O", "2a", 0, 0.5737, 0], ["O", "4c", 0.0164, 0.6347, 0.8005], ["O", "4c", 0.0503, 0.3997, 0.3929], ["O", "4c", 0.0814, 0.9008, 0.3723], ["O", "4c", 0.0882, 0.2054, 0.9158], ["O", "4c", 0.0978, 0.7194, 0.637], ["O", "4c", 0.1623, 0.1407, 0.5638], ["O", "4c", 0.1809, 0.6599, 0.9705], ["O", "4c", 0.2255, 0.2264, 0.3875], ["O", "4c", 0.2411, 0.9991, 0.7767]], "relaxed_in": "r²SCAN", "starting_structure": "a guess, made by putting other elements into another crystal's structure, and relaxing or resizing it with learned potentials"}, "ground_state": {"method": "r²SCAN", "program": "dft", "energy_above_hull_meV_per_atom": 9, "band_gap_eV": 5.03, "magnetic_order": "none"}, "notes_on_the_results": {"notes": ["Spin–orbit coupling doesn't change the gap in r²SCAN on this structure, and so is taken not to change HSE06's."], "on_the_method": {"known_error": "In our tests on 19 crystals other than halides to which it gave over 6 eV, HSE06 missed the measured gap, mostly an edge of absorption, by 0.65 eV on average, and was usually too narrow."}}, "run_times": {"this_property": ["HSE06 single point with band energies (31 atoms, 15 k-points, bands at 6 k-points): 86 s on 16 vCPUs (Intel Xeon).", "r²SCAN+SOC single point with band energies (31 atoms, 24 k-points, with a search for the band edges over many further k-points): 1.8 min on 16 vCPUs (Intel Xeon).", "Together these used 51 vCPU-minutes.", "Of these, the runs added for a study of the band edges with spin–orbit coupling (methods run: r²SCAN+SOC) used 29 vCPU-minutes.", "A calculation may also rest on runs that weren't added for it."]}}